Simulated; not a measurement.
{"formula": "ScPtSi2", "space_group": "Pnma", "property": "Bader charges", "method": {"name": "r²SCAN, with Bader's analysis of the density", "program": "our DFT code", "known_error": "In our tests on over 100 crystals, our DFT code's and VASP's mean charges of an element differed by 0.01 e in the median, and by about 0.3 e at most, in perchlorates, where our DFT code's match a calculation with all the electrons."}, "notes": ["Sites are numbered by element in the order of the structure's list, and are given only where an element's atoms differ by 0.05 e or more.", "A Bader charge is not an oxidation state: in a salt it's usually smaller, and in an alloy it also counts how the atoms share the space.", "Our own script averages the atoms' charges, and gives any maximum of the density on a bond between two like atoms of a non-metal or metalloid to those atoms.", "Electrons between the atoms, as in an electride, count as an atom's unless the density has a maximum there.", "The values leave out spin–orbit coupling."], "values": {"mean_charges_e": {"Sc": 1.59, "Pt": -2.02, "Si": 0.22}, "charges_of_unlike_sites_e": {"Si1": -0.18, "Si2": 0.62}, "mean_basin_volumes_Å3": {"Sc": 10.9, "Pt": 24.4, "Si": 16.3}}, "structure": {"cell": {"a": 6.355, "b": 4.094, "c": 10.438}, "sites": [["Sc", "4c", 0.1622, 0.25, 0.1954], ["Pt", "4c", 0.1631, 0.25, 0.8833], ["Si", "4c", 0.038, 0.25, 0.6628], ["Si", "4c", 0.3145, 0.25, 0.503]], "relaxed_in": "r²SCAN", "starting_structure": "a calculated one from the Alexandria database"}, "ground_state": {"method": "r²SCAN", "program": "our DFT code", "energy_above_hull_meV_per_atom": 50, "magnetic_order": "none"}, "run_times": {"this_property": ["Our DFT code, r²SCAN single point with Bader charges (16 atoms, 324 k-points): 24 s on 16 vCPUs (Intel Xeon)."]}}